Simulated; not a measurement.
{"title": "the first reaction of H• near the Si–Si back bond of (*Ge)(*GeF)(*Si)SiF, on Si₀.₅Ge₀.₅(100)-(2×1), with one F on each dimer atom, at site 2", "sort": "an etchant's first reaction at a bond", "process": "chemical etching, by neutral molecules or atoms in a vacuum, with no ions, light or solvent", "equation": "the surface + H(g) → H (on its neighbour Si42), with the surface's Si37–Si42 parted", "notation": "A star marks an atom that is bound to the rest of the solid, a dot a dangling bond, and (g) one molecule or atom in the gas.", "surface": "Si₀.₅Ge₀.₅(100)-(2×1), with one F on each dimer atom. It was made from the H-ended face, with F in place of each H.", "molecules": ["H, hydrogen atom"], "method": {"slab": "The slab was cut from the bulk crystal, with 7 atomic layers and an H-capped back. The lowest 2 layers and their H are held. For this record DFT relaxed all but the 32 held atoms of the slab's 80 (Ge₂₈Si₂₈H₁₆F₈), in a periodic cell of 11.07 by 11.07 Å at 90° (1.22 nm²) that is 25 Å high. The cell's sides and the held atoms' places were set beforehand, with our DFT code, another plane-wave PAW code.", "dft": "Plane-wave PAW DFT in VASP 6.6.1, with a cutoff of 500 eV, a 2×2 mesh of k-points shifted from Γ by 0.5 and 0.5 of a step, Gaussian smearing of 0.01 eV and a dipole correction. Each gas is one molecule in a box, at the same cutoff. The PAW datasets are VASP's F_GW_new, Ge_GW, Ge_d, H_GW and Si, whose projectors are applied in real space on slabs. Of an element's two, the one with the d shell as valence is for its atoms in the bonds that the search named, those that leave, those bound to N, O or F before the step, and a gas's. Structures were converged on r²SCAN+rVV10's own forces, to 0.03 eV/Å unless a doubt says otherwise, by our optimiser, in which a learned potential only chooses the next point. Each energy is then a single point from a fresh start, with its total moment held at a whole number. Where a closed shell on a slab had orbitals that polarise easily, or a narrow gap, a start with opposed moments was tried too, and a triplet if that won, if the gap was narrow or, in r²SCAN+rVV10, if one atom had filled and empty levels close together. A molecule with a small gap was tried at other total moments. Other methods began from r²SCAN+rVV10's moments, and on a slab kept an open shell's total. The lowest state is given, and that search can miss a lower one. The values in HSE06-D3(BJ), rev-vdW-DF2 and RPBE are such single points on r²SCAN+rVV10's structures, and not those methods' own minima or saddles. RPBE has no dispersion term, so can put a state that dispersion binds, as it does a large adsorbed molecule, far too high. Short launches in RPBE start each run, seed its spins, and print the charges of r²SCAN+rVV10's orbitals, which they then hold still. Their energies and forces, of which VASP can warn, aren't used. HSE06's exact exchange is on VASP's coarser grid (PRECFOCK = Fast), which by an estimate puts about 1% of such cases off by 0.02 to 0.05 eV, or over 10% of a small value.", "search": "Paths were searched with the potential PET-MAD (PET-MAD-S 1.6, learned from r²SCAN without spin), with D3(BJ) added. From 2 choices of reacting atoms it relaxed 80 poses with the bonds half made, tried to climb from 4 of them to saddles, and drove the bonds from 10 other starts, and found 10 paths, repeats included. The choices were of these sorts: at the reacting atom; at its neighbour. One of the lowest paths was then tried in DFT. A lower path, or another reaction altogether, may exist. Any barrier between the gas and the path's start wasn't searched for in DFT. Beside those counts, a second search from 25 new starts, with another learned potential, offered DFT no further path. Paths that begin after some other reaction were refused.", "clusters": "A value “on a cluster” is the slab's in HSE06-D3(BJ), plus the named method's less HSE06-D3(BJ)'s on H19Ge4Si6, which is cut from each structure around the reacting atoms, with H on its 18 cut bonds. A gas is its own cluster. Those runs are PySCF's, all-electron and scalar-relativistic (X2C), with density fitting and no counterpoise correction. The functionals are in x2c-TZVPPall with added diffuse functions, and the VV10 and rVV10 terms are evaluated on densities that were converged without them. Whatever the cluster leaves out, such as most of a molecule's binding by dispersion, stays the hybrid's. As a test of the cut, the change from r²SCAN+rVV10 to HSE06-D3(BJ) in the reaction energy differs by 0.00 eV between cluster and slab, or 0% of that value. In six steps of deposition, ωB97M-V's values on a cluster lay a mean 0.07 eV (6%) from its values on the whole slab in our DFT code, mostly binding more, and 0.19 eV (25%) for one adsorption.", "zero_point_terms": "They are harmonic, from the vibrations of 6 atoms at and around the reacting bonds, with all the others held. DFT's are from central differences of 0.03 Å, which soften the turning of an X–H, so that a free H₂'s or HF's reads up to about 200i cm⁻¹. "}, "known_errors": ["For five abstractions of H from silanes and germane by H or Br atoms in the gas, whose measured activation energies are 0.03 to 0.22 eV, r²SCAN+rVV10 and HSE06-D3(BJ) gave no barrier, and CCSD(T) on r²SCAN+rVV10's paths was 67% too low, so all missed our mark. The highest step of one atom's removal didn't predict the measured activation energies of eight whole etches of Si and SiO₂, and missed our mark. Three of those, all by halogens or their atoms, had a stage for which no path to a stable product was found, and the other five were off by 0.8 eV on average (about 80%). These checks, and any counts of repeated searches, are from calculations in our DFT code, another code. The quickest 26 of 28 steps that were searched afresh in both codes had the same sort of outcome, though in one a search found only a part of the path. Their r²SCAN+rVV10 barriers and other energies differed by a mean 0.018 eV (under 2%), and by at most 0.05 eV but for two reaction energies (0.13 and 0.28 eV), whose searches probably found different products. The other 2 weren't compared.", "In a random 44 steps with a whole barrier, a harder search from another seed moved that by a mean 0.04 eV (3%), and lowered no highest saddle by over 0.05 eV, but in two it found only a barrier 0.3 or 0.5 eV (5 or 48%) higher. Of eight with a partial or stray path, it lowered one by 1.05 eV (75% of those barriers' mean). Of 11 with no barrier, it gave a saddle in one. ", "Energies are electronic ones, extrapolated to no smearing, with no zero-point, thermal or entropy terms and no spin–orbit coupling. They hold for this slab and coverage, and the slab's size wasn't varied for this case.", "Only this bond was searched, so the etchant may react more easily at another. "], "doubts": ["Semilocal DFT spreads an unpaired electron too widely, which usually lowers a radical's barriers, and can remove them.", "The alloy is one random arrangement, with each layer half Ge and every dimer Si–Ge, whereas Ge gathers at a real face.", "Some of these results are doubtful; see the notes after them."], "reacting_bonds": {"mechanism_searched": "A search for the cleavage of just this bond found no path from the whole etchant and surface. So this one asked only for the radical's binding to either of its atoms, and the equation tells what followed. A further try then did find a path for that cleavage, which has a record of its own.", "how_the_search_began": "at its neighbour", "bonds_to_form": ["Si42–H81"]}, "outcome": "No barrier was found along this path. DFT followed it downhill to the reacted state. It starts 0.04 eV below the reactants apart, with the gas's nearest atom 2.6 Å from one of the surface's.", "values": [{"quantity": "barrier from the path's start to its end", "definition": "No saddle was found, in r²SCAN+rVV10. The other methods didn't test that.", "eV": {"r²SCAN+rVV10": 0.0}}, {"quantity": "reaction energy", "definition": "The energy of the path's end less that of the reactants apart. It's negative where the step releases energy. The product is the minimum in which this path ends, and may not be the lowest.", "eV": {"r²SCAN+rVV10": -1.04, "HSE06-D3(BJ)": -0.95, "rev-vdW-DF2": -1.13, "RPBE": -0.88, "ωB97M-V on a cluster": -0.97}, "agreement": "The slab's 3 methods with dispersion agree on the sign, and span 0.18 eV, or 17% of r²SCAN+rVV10's value. RPBE, without dispersion, has the same sign as r²SCAN+rVV10.", "zero_point_term_to_add_eV": {"r²SCAN+rVV10": 0.18}}], "states": {"about": "All of these are r²SCAN+rVV10's, unless a key names another method. An atom's number is its place in the cell, and a bonded neighbour is any atom within about 1.3 times the sum of the covalent radii, which at a saddle can be a mere contact. Energies count from the surface before the step, with any arriving gas far away. Stiff vibrations are the harmonic ones above 1300 cm⁻¹, of the atoms around the reacting bonds alone. An atom's moment is that within its Voronoi cell. A slab's gap and edges are those of the whole thin slab at its k-points, surface states and underside included, so they aren't the material's own. Those points omit Γ, so they can overstate even the slab's gap, and serve only to compare states. The dipole is the whole cell's, and is positive where its positive end is on top. Bader's charges are left out where their basins were doubtful, and on a slab with covalent bonds between like atoms, where their signs can mislead. Hirshfeld's are on another scale, and are usually several times smaller. ", "in_order": [{"state": "the surface before the step", "is": "a minimum", "bonded_neighbours_Å": {"Si42": "Si49 2.35, Si37 2.36, Si34 2.37, Ge50 2.40"}, "hirshfeld_charges_e": {"Si42": -0.01}, "gap_eV": {"r²SCAN+rVV10": 1.41, "HSE06-D3(BJ)": 1.82}, "band_edges_from_the_vacuum_eV": {"r²SCAN+rVV10": {"highest_filled": -7.05, "lowest_empty": -5.64}, "HSE06-D3(BJ)": {"highest_filled": -7.38, "lowest_empty": -5.55}}, "dipole_e_Å": -1.4}, {"state": "the arriving gas", "is": "an atom of H", "bonded_neighbours_Å": {"H81": "none"}, "hirshfeld_charges_e": {"H81": 0.0}, "moments_muB": {"molecule": 1.0, "H81": 1.0}}, {"state": "the path's start", "is": "no minimum, but the point from which DFT's free relaxation began, as the potential's search placed it", "energy_eV": -0.04, "lengths_Å": {"Si42–H81": 4.58}}, {"state": "the path's end", "is": "a minimum", "energy_eV": -1.04, "lengths_Å": {"Si42–H81": 1.51}, "stiff_vibrations_per_cm": [2066], "bonded_neighbours_Å": {"Si42": "H81 1.51, Si49 2.37, Si34 2.40, Ge50 2.41", "H81": "Si42 1.51"}, "hirshfeld_charges_e": {"Si42": 0.04, "H81": -0.06}, "moments_muB": {"cell": 1.0, "Si37": 0.54}, "gap_eV": {"r²SCAN+rVV10": 0.78, "HSE06-D3(BJ)": 1.08}, "dipole_e_Å": -1.46, "other_bonds_since_the_reactants": "Si37–Si42 parted"}]}, "structures": {"about": "Positions in Å of the reacting groups and the atoms that hold them, with the vacuum along +z. The minima and saddles are r²SCAN+rVV10's. The slab is periodic in its plane, so two bonded atoms may be printed a cell apart.", "the path's start": "Si34 5.54 8.31 12.63; Si37 8.28 5.54 12.39; Si42 6.96 6.86 13.86; Si49 6.04 5.11 15.14; Ge50 8.81 7.77 15.10; H81 6.14 8.07 18.20", "the path's end": "Si34 5.53 8.31 12.65; Si37 8.34 5.50 12.38; Si42 6.56 7.25 14.54; Si49 6.00 5.06 15.23; Ge50 8.83 7.80 15.15; H81 5.87 8.01 15.64"}, "notes_on_the_results": {"doubts": ["By the path's end, Si37–Si42 parted too. The search didn't ask for that, and the energies include it."]}, "run_times": ["search for the step's paths with the learned potential PET-MAD and D3(BJ), 2 runs (81 atoms): 248 to 1,382 s each on 16 vCPUs (AMD EPYC).", "starts for a second search with the learned potential PET-MAD and D3(BJ), 2 runs (81 atoms): 98 to 108 s each on 8 vCPUs (AMD EPYC, Intel Xeon).", "searches for saddles and their ends with a learned potential, and not DFT, 2 runs (81 atoms): 43 to 129 s each on one shared H100.", "search for the lowest product with the learned potential PET-MAD and D3(BJ) (81 atoms): 202 s on 16 vCPUs (AMD EPYC).", "single points of a molecule or a capped cluster in HSE06-D3(BJ), ωB97M-V, r²SCAN+rVV10, in a triple-zeta basis, in PySCF, 4 runs (25 to 29 atoms): 291 to 1,049 s each on 16 vCPUs (AMD EPYC).", "single points of a molecule or a capped cluster in HSE06-D3(BJ), ωB97M-V, r²SCAN+rVV10, in a triple-zeta basis, in PySCF (1 atoms): 7 s on 8 vCPUs (Intel Xeon).", "search for open lines to the bond with the learned potential PET-MAD and D3(BJ) (81 atoms): 249 s on 16 vCPUs (AMD EPYC).", "first guesses at the step's saddles with the learned potential PET-MAD and D3(BJ) (81 atoms): 152 s on 16 vCPUs (AMD EPYC).", "relaxations with a learned potential, and not DFT (81 atoms): 12 s on one shared H100.", "checks of the proposed structures with the learned potential PET-MAD and D3(BJ) (81 atoms): 18 s on 8 vCPUs (AMD EPYC).", "search for an intact product with the learned potential PET-MAD and D3(BJ) (81 atoms): 264 s on 16 vCPUs (AMD EPYC)."]}